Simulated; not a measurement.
{"formula": "BaCaSn3", "space_group": "Cmce", "property": "Mössbauer parameters", "of": {"nucleus": "119Sn"}, "method": {"name": "r²SCAN", "program": "dft", "known_error": "In our tests its isomer shifts missed 27 measured ones by 0.12 mm/s on average, and its splittings were typically a quarter off, and too large for tin(II)."}, "notes": ["The parameters are for atoms at rest. Velocities are for the γ ray of 23.87 keV. The splitting has the sign of eQVzz, for the excited level's tabulated quadrupole moment Q of −132 mb (Stone, IAEA, INDC(NDS)-0833, 2021). A site's number counts its element's sites in the structure's order.", "The isomer shift is against CaSnO₃ or SnO₂, from the density at the nucleus by a straight line that is fitted to the measured shifts of 27 sites. How well it ranks similar crystals hasn't been tested.", "Spin–orbit coupling is left out, which can move the gradients at and beside Sn. In our tests it moved some heavy elements' by next to nothing, and Bi's in Bi₂Se₃ by over half.", "Where the asymmetry is near 1, the signs and Vzz's axis say little."], "caution": "The crystal's structure or ground state is in some doubt; see the notes after the results.", "values": {"sites": {"Sn1": {"isomer_shift_mm_per_s": 2.26, "quadrupole_splitting_mm_per_s": -1.31, "Vzz_1e21_V_per_m2": 15.3, "asymmetry": 0.46, "Vzz_axis": "towards a neighbouring Sn"}, "Sn2": {"isomer_shift_mm_per_s": 2.18, "quadrupole_splitting_mm_per_s": 0.67, "Vzz_1e21_V_per_m2": -8.06, "asymmetry": 0.06, "Vzz_axis": "at 77° to its shortest bond (to Sn)"}, "Sn3": {"isomer_shift_mm_per_s": 2.24, "quadrupole_splitting_mm_per_s": 0.89, "Vzz_1e21_V_per_m2": -9.45, "asymmetry": 0.93, "Vzz_axis": "at 51° to its shortest bond (to Sn)"}, "Sn4": {"isomer_shift_mm_per_s": 2.08, "quadrupole_splitting_mm_per_s": 1.73, "Vzz_1e21_V_per_m2": -19.6, "asymmetry": 0.62, "Vzz_axis": "at 89° to its shortest bond (to Sn)"}}, "mean_isomer_shift_mm_per_s": 2.18}, "structure": {"cell": {"a": 16.049, "b": 9.536, "c": 17.355}, "sites": [["Ba", "8d", 0.2181, 0, 0], ["Ba", "8f", 0, 0.1775, 0.4143], ["Ca", "16g", 0.1342, 0.0093, 0.2288], ["Sn", "8f", 0, 0.0675, 0.0857], ["Sn", "8f", 0, 0.2204, 0.7181], ["Sn", "16g", 0.1186, 0.1876, 0.5929], ["Sn", "16g", 0.2246, 0.236, 0.3353]], "relaxed_in": "r²SCAN", "starting_structure": "a measured one from the Crystallography Open Database"}, "ground_state": {"method": "r²SCAN", "program": "dft", "energy_above_hull_meV_per_atom": 12, "magnetic_order": "none"}, "notes_on_the_results": {"notes": ["By Löwdin's projections, Sn1's valence shell holds 1.48 s and 2.77 p electrons, of which the p orbital along the axis of Vzz holds 0.77 electrons, and the two across it 1.00 each on average; Sn3's valence shell holds 1.45 s and 2.70 p electrons, of which the p orbital along the axis of Vzz holds 1.00 electrons, and the two across it 0.85 each on average; Sn4's valence shell holds 1.45 s and 3.01 p electrons, of which the p orbital along the axis of Vzz holds 1.22 electrons, and the two across it 0.90 each on average. These counts move charge from anions to cations, so they compare only between sites with like neighbours, and to about 0.03 electron. In our tests such counts followed large changes of a gradient, but not always those of about 10%. In a few test crystals an s electron was worth about +3.6 mm/s of shift, and a p electron −0.4.", "The remaining notes are on the crystal's structure and ground state.", "The ground state's bands, in r²SCAN, touch or overlap only slightly, and that functional can close a real gap."]}, "run_times": {"this_property": ["r²SCAN single point with electric field gradients, 2 runs (40 atoms): 41 s (48 k-points) and 65 s (108 k-points) on 16 vCPUs (AMD EPYC).", "r²SCAN single point (40 atoms, 81 k-points): 97 s on 16 vCPUs (AMD EPYC).", "Together these used 54 vCPU-minutes."]}}